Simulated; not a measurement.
{"formula": "ZrTi2B6", "space_group": "P6/mmm", "property": "orbital make-up of the electronic states", "method": {"name": "r²SCAN, with Löwdin's projections of the states", "program": "our DFT code", "known_error": "In our tests on 61 crystals, our DFT code and VASP agreed within 0.05 eV on a centre and 1 point on a share nine times in ten, but another choice of orbitals often changes a share by 10 to 60% of itself, and typically moves a centre by 0.1 eV, or by 0.3 for an early metal's d and 0.7 for a metal's p."}, "notes": ["Our DFT code projects the states on free atoms' orbitals, made orthogonal by Löwdin's method, and our own script averages over energy, so counts and shares are approximate.", "A shell's centre is the mean energy of the middle 80% of its filled states, over all its element's atoms, and its marks are the means around their 10% and 90% points. Its count includes its share of the bonds, so a formally empty shell has one too.", "Energies are from the Fermi level, and states are counted down to −17 eV. A shell may have gaps between its marks, so its centre is a mean and needn't be a level. Weight in a distant band can pull a mark far out, and the centre too.", "Densities of states are of both spins, and are converged to about 5%, except beside narrow peaks and in dips. Those at the Fermi level are averaged over about 0.1 eV, so beside a steep edge they take in its tail.", "The rest of the states lies in shells that aren't named, such as most elements' outer s, or in no orbital, as between the atoms. Most metals' empty p shells aren't projected on, so their neighbours' counts and shares take in part of that weight."], "structure": {"cell": {"a": 5.328, "c": 3.353}, "sites": [["Zr", "1a", 0, 0, 0], ["Ti", "2c", "1/3", "2/3", 0], ["B", "6k", 0.3381, 0, 0.5]], "relaxed_in": "r²SCAN", "starting_structure": "a calculated one from the Alexandria database"}, "values": {"filled_shells": {"Zr 4d": {"electrons_per_atom": 3.1, "centre_eV": -4.1, "lower_mark_eV": -9.7, "upper_mark_eV": -1.3}, "Ti 3d": {"electrons_per_atom": 2.8, "centre_eV": -3.07, "lower_mark_eV": -7.8, "upper_mark_eV": -1.0}, "B 2p": {"electrons_per_atom": 2.5, "centre_eV": -5.1, "lower_mark_eV": -9.8, "upper_mark_eV": -2.5}}, "states_at_the_fermi_level_per_eV_per_atom": 0.11, "mean_states_per_eV_per_atom_in_ranges_from_the_fermi_level": {"−1.5 to 0 eV": 0.15, "−0.3 to 0 eV": 0.073, "0 to 0.3 eV": 0.16, "0 to 1.5 eV": 0.32}, "shares_at_the_fermi_level_percent": {"Ti 3d": 63, "B 2p": 18, "Zr 4d": 17, "the rest": 2}, "states_at_the_fermi_level_per_eV_per_atom_of_its_element": {"Zr 4d": 0.17, "Ti 3d": 0.32, "B 2p": 0.03}}, "ground_state": {"method": "r²SCAN", "program": "our DFT code", "energy_above_hull_meV_per_atom": 39, "magnetic_order": "none"}, "notes_on_the_results": {"notes": ["Within 1.5 eV of the Fermi level the density of states, per eV and atom and averaged over about 0.1 eV, is highest (0.52) at +1.20 eV. Within 1.5 eV of the Fermi level it is lowest (0.060) at −0.25 eV."]}, "run_times": {"this_property": ["Our DFT code, r²SCAN single point with density of states (9 atoms, 704 k-points, 3,920-point k-mesh for the density of states): 16 s on 4 vCPUs (AMD EPYC)."]}}